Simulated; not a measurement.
{"formula": "InGa3N4", "space_group": "P-43m", "property": "point defect", "of": {"defect": "N on In's site"}, "method": {"name": "r²SCAN supercell at one k-point, searched from several starting structures in PBEsol, corrected for its size, and set against HSE06's band edges", "program": "VASP 6.6.1, with our DFT code for the band edges and the permittivity, and pydefect 0.10.1 for the correction", "known_error": "This sort of defect wasn't checked systematically, but donors' levels deeper than 0.1 eV were 0.4 eV from measured ones on average, and anion vacancies' 0.6 eV; formation energies were 0.5 eV off for Schottky and Frenkel pairs, nearly all in halides, and a like calculation of neutral oxygen vacancies was 0.8 eV off."}, "notes": ["Charges from +2 to 0 were calculated, in a supercell of 72 atoms whose images lie 10.3 Å apart. There, at one mean-value k-point, away from Γ, VASP relaxed eleven defect structures with PBEsol, and then, with r²SCAN, the best at each charge that the defect held. A relaxation stops, often at its first step in the second functional, once it is predicted to gain under 4 meV more in the first or 8 meV in the second, and that gain is counted. One that runs out of steps may have up to 50 meV left. The size correction (after Kumagai and Oba) uses a static permittivity of 11.0.", "Only the nearest neighbours are listed, so longer bonds may be left out.", "The remaining notes are on the crystal's structure and ground state.", "The gap in r²SCAN is typically 20 to 30% too narrow, by our tests."], "caution": "Some of these results are doubtful; see the notes after them.", "structure": {"cell": {"a": 4.623}, "sites": [["In", "1a", 0, 0, 0], ["Ga", "3c", 0, 0.5, 0.5], ["N", "4e", 0.2645, 0.2645, 0.2645]], "relaxed_in": "r²SCAN", "starting_structure": "a calculated one from the Alexandria database"}, "values": {"host_band_gap_eV": 2.14, "stable_charges": [2, 1, 0], "further_charges_may_be_stable": true, "transition_levels": [{"charges": "+2/+1", "above_valence_band_eV": 0.67, "below_conduction_band_eV": 1.47}, {"charges": "+1/0", "above_valence_band_eV": 2.05, "below_conduction_band_eV": 0.09}], "formation_energy_with_fermi_level_at_valence_band_top_eV": {"+2": 4.67, "+1": 5.33, "0": 7.39}, "formation_energy_with_fermi_level_in_mid_gap_eV": 6.4, "growth_for_these_energies": {"chemical_potentials_from_elements_at_0_K_eV": {"N": -0.2, "In": 0.0}, "in_equilibrium_with": ["the phases into which the crystal would decompose, in its place", "elemental In", "solid InN from the Materials Project"]}, "unpaired_electrons": {"+2": 0, "+1": 1, "0": 0}, "capture_of_a_carrier": {"charge_before": 2, "captures": "electron", "zero_phonon_line_eV": 1.47, "relaxation_energy_eV": 1.76, "mean_phonon_energy_meV": 14, "huang_rhys_factor": 124.8, "classical_barrier_to_nonradiative_capture_eV": 0.01, "emission_peak_if_radiative_eV": null, "emission_width_at_300_K_eV": null}}, "ground_state": {"method": "r²SCAN", "program": "our DFT code", "energy_above_hull_meV_per_atom": 55, "magnetic_order": "none"}, "notes_on_the_results": {"notes": ["Aligned by the mean electrostatic potential, HSE06's valence-band top lies 0.53 eV below r²SCAN's, and its conduction-band bottom 0.24 eV above r²SCAN's, whose gap is 1.37 eV with the supercell's settings. Unless it is said below, a deep level stays put while those edges move, so its depth changes by that edge's shift.", "At a charge of +2, it has 4 N at 1.54 to 1.58 Å, where In had 4 N at 2.12 Å. At a charge of +1, with one unpaired electron and 76% of the atoms' spin on two N, it has 3 N at 1.48 Å, where In had 4 N at 2.12 Å (of which 1 N is now 2.45 Å away), and lies 0.3 Å off the site. At a charge of 0, it has 3 N at 1.52 Å, where In had 4 N at 2.12 Å (of which 1 N is now 2.97 Å away), and lies 0.9 Å off the site.", "By these energies the crystal can't form from N₂ at 1000 K and 1 bar (−1.03 eV for N), so, of the growths that its competing phases allow, the one that needs the least of that gas is taken, whether or not it is the best. These energies put the crystal 55 meV per atom above its competing phases of other formulas, so it is taken as level with them, which narrows the chemical potentials' range or fixes them.", "At a charge of +2 the defect can capture an electron from the conduction-band bottom, which frees 1.47 eV. The atoms then move, by 3.6 amu^½ Å in mass-weighted distance, and give 1.76 eV to phonons, which is more than that, so it gives off no light. Of that relaxation, 0.16 eV is the correction for the cell's size, mostly for the ions' polarisation beyond it. The motion and its forces are only those within the cell. By the forces that set off that motion, the phonons' mean energy is 14 meV, and so the Huang–Rhys factor is 125. The two states' parabolas cross 0.01 eV up, which is the classical barrier to capture without light. Any error in HSE06's gap passes into these energies. Stiff modes rule the phonons' mean energy, so the Huang–Rhys factor is a lower bound. In our tests in GaN, this method's emission peaks were 0.15 to 0.9 eV too low.", "No run was made at a negative charge, since the search stops where PBEsol shows no level of the defect's own for more electrons, so such a state isn't ruled out.", "No growth is in equilibrium with so unstable a crystal. Its own atoms' chemical potentials are on average 0.05 eV higher than those that are used, and one element's may be many times that, which would shift the formation energies, but not the levels."]}, "run_times": {"this_property": ["Our DFT code, r²SCAN single point (8 atoms, 5×5×5 k-mesh): 5 s on 4 vCPUs (Intel Xeon Platinum 8375C).", "Our DFT code, HSE06 single point (8 atoms, 128 k-points): 11 s on 16 vCPUs (AMD EPYC).", "Our DFT code, r²SCAN single point with band energies (8 atoms, 256 k-points, bands at 4 k-points): 3 s on 4 vCPUs (Intel Xeon 6975P-C).", "Our DFT code, r²SCAN DFPT Γ-point phonons, permittivity and Born charges with their ground state (8 atoms, 256 k-points, further k-points of its own for the field's response): 55 s on 4 vCPUs (Intel Xeon 6975P-C).", "pydefect, finite-size charge corrections, 10 runs: 2 s each on 4 vCPUs (AMD EPYC), summing to 20 s.", "Its runs, timed or not, include those on the perfect crystal, and any on an element, but not those behind its hull of competing phases."]}}